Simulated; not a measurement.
{"formula": "K2Y2HfSe6", "space_group": "C2/m", "property": "relaxed structure and formation energy", "method": {"name": "r²SCAN+rVV10", "program": "dft"}, "notes": ["A learned potential took the relaxation's first steps, and DFT finished it. No distortion of lower symmetry was looked for, except any that an order of spins or orbitals brings, so the crystal may be unstable against one.", "The values with spin–orbit coupling rest on a further run, with no atom moved. All the others leave it out.", "The hull is built from a list of measured and predicted phases of these elements, in the same method. Most of those were relaxed by a learned potential and then loosely by DFT, which in a few left the potential's cell as it was.", "In our tests the cohesive energies of 22 transition metals missed by 0.4 eV per atom on average, and a compound carries its elements' errors in proportion.", "A label such as Se1 counts that element's sites, in the structure's order.", "The formation energy is relative to bcc K, hcp Y (ferromagnetic in r²SCAN+rVV10, unlike the real metal; the moments lower that metal by about 40 meV per Y atom), hcp Hf and trigonal Se.", "Our list of phases has no other structure of this formula, so none was compared.", "The gap in r²SCAN+rVV10 is typically 20 to 30% too narrow, by our tests.", "With spin–orbit coupling a gap in r²SCAN+rVV10 is usually too narrow, so it needn't be nearer the real one than the gap without."], "values": {"formation_energy_eV_per_atom": -1.906, "energy_above_hull_meV_per_atom": 14, "cohesive_energy_eV_per_atom": 4.94, "band_gap_eV": 1.9, "gap_is_direct": false, "least_direct_gap_eV": 2.39, "density_g_per_cm3": 4.64, "volume_Å3_per_atom": 29.54, "magnetic_order": "none", "formation_energy_with_spin_orbit_eV_per_atom": -1.904, "band_gap_with_spin_orbit_eV": 1.76, "least_direct_gap_with_spin_orbit_eV": 2.37, "dimensions_of_bonding": 3, "is_polar": false, "nearest_neighbours_Å": {"Hf–Se": 2.7, "Y–Se": 2.85, "K–Se": 3.25}, "neighbours": {"K": "6 Se (2 at 3.25, 2 at 3.26 and 2 at 3.30 Å) [KSe₆ octahedron, angles 72 to 105°]", "Y": "6 Se (2 at 2.85 and 4 at 2.86 Å) [YSe₆ octahedron, angles 83 to 93°]", "Hf": "6 Se at 2.70 Å [HfSe₆ octahedron]", "Se1": "1 Hf at 2.70 Å, 2 Y at 2.85 Å and 2 K at 3.25 Å", "Se2": "1 Hf at 2.70 Å, 2 Y at 2.86 Å and 2 K at 3.26 and 3.30 Å"}, "shortest_distances_of_other_pairs_Å": {"K–K": 3.99}, "lowest_mixture_of_other_formulas": [{"formula": "KYSe2", "space_group": "R-3m", "share_of_atoms": 0.727, "formation_energy_eV_per_atom": -2.06, "structure_is_by_analogy": true}, {"formula": "HfSe2", "space_group": "P-3m1", "share_of_atoms": 0.273, "formation_energy_eV_per_atom": -1.545, "structure_is_from": "the Materials Project"}], "energy_above_that_mixture_meV_per_atom": 14}, "structure": {"cell": {"a": 7.016, "b": 12.061, "c": 8.052, "beta": 107.45}, "sites": [["K", "4g", 0, 0.1714, 0], ["Y", "4h", 0, 0.3331, 0.5], ["Hf", "2c", 0, 0, 0.5], ["Se", "4i", 0.2459, 0, 0.299], ["Se", "8j", 0.2287, 0.1573, 0.7026]], "relaxed_in": "r²SCAN+rVV10", "before_relaxation": {"source": "a calculated one from the Alexandria database", "space_group": "C2/m", "cell": {"a": 7.077, "b": 12.151, "c": 8.228, "beta": 107.15}, "sites": [["K", "4g", 0, 0.1706, 0], ["Y", "4h", 0, 0.333, 0.5], ["Hf", "2c", 0, 0, 0.5], ["Se", "4i", 0.2464, 0, 0.3025], ["Se", "8j", 0.2269, 0.1573, 0.6992]]}}, "notes_on_the_results": {"notes": ["Through its 6 Se, Y shares edges with 3 Y and 3 Hf. Through its 6 Se, Hf shares edges with 6 Y. That count leaves out K.", "No moments survive from a start with parallel spins.", "The band gap is indirect, from Γ to the zone-boundary point k = (0, 1, 0). The least direct gap lies at the zone-boundary point k = (0, 1, 0). Here k is in the reciprocal axes of the conventional cell."], "on_the_method": {"known_error": "On compounds with a large volume per atom in our tests, it missed measured formation enthalpies by 0.06 eV per atom and volumes by 1.7% on average. Its competing phases and elements may have used any of our builds. Put on one zero, their energies agreed within 0.13 meV per atom in nine of ten, but about one magnetic run in fifty ended in another state."}}, "run_times": {"relaxation_and_ground_state": ["The learned potential PET-MAD, first guess at the structure, which DFT may not use (11 atoms): 9 s on 4 vCPUs (Intel Xeon).", "r²SCAN+rVV10 single point, 2 runs (11 atoms): 9 s (3×3×3 k-mesh) and 18 s (30 k-points, spin-polarised) on 4 vCPUs (AMD EPYC).", "r²SCAN+rVV10 single point (11 atoms, 108 k-points): 8 s on 16 vCPUs (AMD EPYC).", "r²SCAN+rVV10 relaxation (11 atoms, 30 k-points, 5 steps): 8 s on 16 vCPUs (AMD EPYC).", "r²SCAN+rVV10 single point with band energies (11 atoms, 30 k-points, bands at 77 k-points): 11 s on 16 vCPUs (AMD EPYC).", "r²SCAN+rVV10 single point with band energies (11 atoms, 30 k-points, bands at 10 k-points): 14 s on 4 vCPUs (AMD EPYC).", "r²SCAN+rVV10+SOC single point with band energies, 2 runs (11 atoms, 3×3×3 k-mesh): 11 s (bands at 11 k-points) and 13 s (with a search for the band edges over many further k-points) on 16 vCPUs (AMD EPYC).", "Together these used 17 vCPU-minutes."]}}